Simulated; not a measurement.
{"formula": "CaPb2Cl6", "space_group": "P4_2/mnm", "property": "band gap under pressure", "method": {"name": "r²SCAN+rVV10, from cells of slightly less and more volume with the shape and atoms relaxed, at 0 K", "program": "dft", "known_error": "In our tests of r²SCAN on nine mostly stiff crystals without moments, the gap's dE/d ln V was on average 1.0 eV from the measured one and its dE/dP 7 meV per GPa, though a soft crystal's error per GPa can be many times that."}, "notes": ["The slopes leave out spin–orbit coupling, which can change them.", "The remaining notes are on the crystal's structure and ground state.", "Without spin–orbit coupling, the gap in r²SCAN+rVV10 of a halide of Tl or Pb is typically about 10% too narrow.", "With spin–orbit coupling a gap in r²SCAN+rVV10 is usually too narrow, so it needn't be nearer the real one than the gap without."], "caution": "Some of these results are doubtful; see the notes after them.", "values": {"gap_slope_with_pressure_meV_per_GPa": -41.0, "gap_slope_with_log_volume_eV": 1.46, "least_direct_gap_slope_with_log_volume_eV": 1.46, "hydrostatic_bulk_modulus_GPa": 35.7}, "structure": {"cell": {"a": 6.584, "c": 12.983}, "sites": [["Ca", "2a", 0, 0, 0], ["Pb", "4e", 0, 0, 0.3336], ["Cl", "4f", 0.2934, 0.2934, 0], ["Cl", "8j", 0.3078, 0.3078, 0.3407]], "relaxed_in": "r²SCAN+rVV10", "starting_structure": "a calculated one from the Alexandria database"}, "ground_state": {"method": "r²SCAN+rVV10", "program": "dft", "energy_above_hull_meV_per_atom": 62, "band_gap_eV": 4.09, "band_gap_with_spin_orbit_eV": 3.25, "magnetic_order": "none"}, "notes_on_the_results": {"notes": ["With 2% less and more volume (steps of 0.02 in ln V), and the shape and atoms relaxed, the pressure changes by +0.75 and −0.68 GPa, which is a bulk modulus of 35.7 GPa. Each 1% of volume changes a by 0.39% and c by 0.22%.", "The r²SCAN+rVV10 gap changes by −32 meV when squeezed and by +27 meV when stretched, so dE/d ln V is 1.46 eV and dE/dP is −41.0 meV per GPa.", "The gap stays direct, so the least direct gap has nearly the same slope.", "A small strain leads to a lower energy, so the structure may be unstable, and these results are for it with its symmetry kept."]}, "run_times": {"this_property": ["r²SCAN+rVV10 relaxation in a fixed cell, 5 runs (18 atoms, 64 k-points): from 6 s (2 steps) to 18 s (3 steps) on 16 vCPUs, summing to 56 s.", "r²SCAN+rVV10 single point with band energies, 3 runs (18 atoms, 16 k-points): from 7 s (bands at 21 k-points) to 20 s (bands at 46 k-points) on 16 vCPUs (Intel Xeon), summing to 39 s.", "Together these used 25 vCPU-minutes."]}}